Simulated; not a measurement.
{"formula": "C14H20N2NaO2P", "space_group": "Cc", "property": "vacancy", "of": {"defect": "C vacancy", "charge": 0}, "method": {"name": "r²SCAN+rVV10 supercell, relaxed in a fixed cell", "program": "dft", "known_error": "In 25 pure metals the vacancy's energy was 0.3 eV from the measured one on average and up to 1.1 eV off, and five vacancies other than O's in compounds with a gap were 0.2 to 1.1 eV too low; no alloy or metallic compound was checked, and of magnetic compounds only two oxides, whose O vacancies were 0.3 and 0.9 eV too high."}, "notes": ["Only the neutral defect was calculated, though in a crystal with a gap a charged one may cost less.", "An element's sites are numbered in the order in which the structure lists them.", "The remaining notes are on the crystal's structure and ground state.", "The gap in r²SCAN+rVV10 is typically 20 to 30% too narrow, by our tests."], "structure": {"cell": {"a": 14.89, "b": 8.297, "c": 12.319, "beta": 95.03}, "sites": [["Na", "4a", 0.0089, 0.1687, -0.001], ["C", "4a", 0.0144, 0.3733, 0.3358], ["C", "4a", 0.0586, 0.4421, 0.5199], ["C", "4a", 0.0513, 0.297, 0.4436], ["C", "4a", 0.1833, 0.2361, 0.1635], ["C", "4a", 0.2354, 0.0766, 0.0235], ["C", "4a", 0.2291, 0.2971, 0.6991], ["C", "4a", 0.2266, 0.3535, 0.8065], ["C", "4a", 0.2668, 0.1456, 0.2086], ["C", "4a", 0.3147, 0.1156, 0.1055], ["C", "4a", 0.3012, 0.3315, 0.6395], ["C", "4a", 0.2963, 0.4447, 0.8563], ["C", "4a", 0.3724, 0.4257, 0.6873], ["C", "4a", 0.37, 0.4829, 0.7971], ["C", "4a", 0.449, -0.0045, 0.3747], ["P", "4a", 0.0098, 0.0789, 0.7311], ["O", "4a", 0.1615, 0.1743, 0.0542], ["O", "4a", 0.4923, 0.0575, 0.4754], ["N", "4a", 0.4484, 0.5297, 0.1405], ["N", "4a", 0.444, 0.4276, 0.3319], ["H", "4a", 0.0444, 0.4129, 0.6033], ["H", "4a", 0.0033, 0.2086, 0.4702], ["H", "4a", 0.0682, 0.435, 0.2973], ["H", "4a", 0.125, 0.4989, 0.5218], ["H", "4a", 0.1162, 0.2374, 0.4387], ["H", "4a", 0.1251, 0.216, 0.2098], ["H", "4a", 0.1733, 0.2251, 0.6637], ["H", "4a", 0.2164, 0.0507, 0.5282], ["H", "4a", 0.1691, 0.3236, 0.8511], ["H", "4a", 0.1964, 0.3657, 0.1586], ["H", "4a", 0.2466, 0.1061, 0.9394], ["H", "4a", 0.2484, 0.0308, 0.2443], ["H", "4a", 0.3035, 0.2867, 0.5569], ["H", "4a", 0.3066, 0.2161, 0.2699], ["H", "4a", 0.2951, 0.5142, 0.4398], ["H", "4a", 0.3489, 0.2253, 0.0816], ["H", "4a", 0.3637, 0.0177, 0.1136], ["H", "4a", 0.385, 0.062, 0.8903], ["H", "4a", 0.4356, 0.0974, 0.3198], ["H", "4a", 0.4818, 0.2131, 0.7785]], "relaxed_in": "r²SCAN+rVV10", "starting_structure": "a measured one from the Crystallography Open Database"}, "values": {"formation_energy_with_its_atom_put_in_its_element_eV": null, "element_as": null, "change_of_net_moment_muB": null}, "ground_state": {"method": "r²SCAN+rVV10", "program": "dft", "energy_above_hull_meV_per_atom": 213, "magnetic_order": "none"}, "notes_on_the_results": {"notes": ["Its energy isn't settled. Of the 107 atoms over 5.0 Å away, it moves 3 by more than the 0.5 Å that is allowed. The largest such move is H's 0.63 Å, so the supercell may be too small for it, or the crystal unstable. With the atom put back, the supercell doesn't return to the crystal's state, but stays 3.48 eV above it. In a supercell of 160 atoms that repeats every 8.5 Å, the calculation gave 0.66 eV for the vacancy on C11, against graphite (space group P6_3/mmc). Relaxed again without the vacancy, the supercell stays 3.48 eV above the undistorted crystal, so the vacancy is set against the undistorted one, with only 0.05 eV taken off for that. A lone vacancy's energy in this crystal may be very different, so nothing here counts as a value. A learned potential (PET-OMat) gave DFT its first guess.", "The remaining notes are on the crystal's structure and ground state.", "Its volume ends 8% smaller than in the measured structure from which it began. The calculation leaves out thermal and zero-point expansion."]}, "run_times": {"this_property": ["Choice of a supercell: 2 s on 16 vCPUs (AMD EPYC).", "The learned potential PET-OMat, relaxations of a supercell with a vacancy (159 atoms, 14 defect positions): 13 min on 16 vCPUs (Intel Xeon).", "r²SCAN+rVV10 relaxation in a fixed cell, 7 runs (4 k-points): from 77 s (159 atoms, 20 steps) to 2.8 min (160 atoms, 25 steps) on 16 vCPUs, summing to 15 min.", "r²SCAN+rVV10 single point, 17 runs: from 9 s (80 atoms, 8 k-points) to 47 s (159 atoms, 4 k-points, spin-polarised) on 16 vCPUs, summing to 7.9 min.", "Together these used 9.8 vCPU-hours.", "Its runs, timed or not, include those on the perfect crystal, but not any shared ones behind its element's energy."]}}